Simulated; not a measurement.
{"fragment": "Ni(iPr-amd)2", "formula": "NiC16H34N4", "covered_by": "iPr-amd*, 1 in the cell, or 0.6 a nm²", "abbreviations": {"iPr-amd": "N,N'-diisopropylacetamidinate, C8H17N2"}, "face": "NiSi(111)", "about": "Part of a network of reactions for the thermal atomic layer deposition of NiSi on itself. The slab was cut from the crystal at rev-vdW-DF2's lattice (a = 5.156, b = 3.364, c = 5.600 Å), and is 8.2 Å thick, with its lowest 57% of atoms held and Ni and Si outermost. In rev-vdW-DF2 it had the lowest surface energy, by only 1 to 3%, of 39 endings of 9 low-index faces that aren't polar, each in its smallest cell, at chemical potentials midway between those of the film's equilibria with its two neighbouring solids. In rev-vdW-DF2's tests of this slab with Cl, CO and an adatom, a finer k-mesh than the energies' moved an energy of adsorption by up to 0.01 eV (0.8%), a wider cell (where the site was the same) by 0.009 eV (0.7%), and more held layers by 0.03 eV (2.3%), where the percentages are of those energies' mean size.", "method": "Plane-wave PAW DFT in our DFT code. rev-vdW-DF2 made the structures and vibrations, from starts that learned potentials proposed, and r²SCAN+rVV10, optB88-vdW and RPBE are single points on those structures. optB88-vdW is close kin to rev-vdW-DF2, so their agreement shows little. RPBE has no dispersion, so it binds large fragments too weakly, to the slab and to each other. A star marks what is adsorbed. Energies are electronic, with no zero-point energy unless they say so. PET-MAD ran with D3 dispersion. The slab is Ni56Si64, with its lowest 68 atoms held, in a cell of 1.54 nm² by 30 Å, with a dipole correction. Its k-mesh is 2×2 shifted for structures and 3×3 shifted for energies, which are extrapolated from a Gaussian smearing of 0.2 eV. Each energy had a search for lower electronic states. rev-vdW-DF2's also tested for a magnet, and the other methods have spin only where it found one. In a bond or a structure the slab's atoms are marked (s) and the layer's (l), and z is from the slab's highest atom under the layer alone. Atoms count as bonded within 1.22 times the sum of their covalent radii plus 0.1 Å, and hollows of different stacking aren't told apart. Wavenumbers are with the slab held still, so by the reduced mass the stretch of a bond to one of its atoms is too low, by up to about half where that atom is much the lighter. The layer is held still too, so the stretch of a heavy atom's bond to one of its light atoms can be several times too low. The layer's copies are spectators, and whatever the equation names is added to them. Every structure has that same count, which stay whole on the slab but are arranged anew, and its energy is taken against the layer alone, as its own search arranged it, which needn't be the lowest way. What is added can squeeze the spectators into the rest of a small cell, which can cost more than on a wide face at this coverage. Only a metal atom that is added, bare or in a complex, may bond to spectators, and not if one of its ligands is their like. Any other bond to one counts as another species, and so as another step. Whether such a layer would form, or last at a process's temperature, isn't tested here.", "the_layer_alone_in_rev-vdW-DF2": {"copies_by_their_bonds": {"C to 1 Si; N to 1 Si (×2)": 1}}, "known_errors": ["Against 9 binding energies of H, O and small molecules on Ru, Rh and Ir, derived from measurements, the mean absolute error was 0.33 eV (29% of the mean size) in rev-vdW-DF2, 0.49 (43%) in r²SCAN+rVV10, 0.33 (29%) in optB88-vdW and 0.29 (25%) in RPBE. In rev-vdW-DF2, all of them were too strong. RPBE's error is mostly that of NH₃ and two alkanes, which it binds too weakly or not at all. In rev-vdW-DF2, 7 differences between them of over 0.2 eV (0.61 on average) were 25% off, and 100% had the right sign. So rev-vdW-DF2 missed our pass mark (0.2 eV and 25%, with differences under 50% off and 85% right in sign). Trends between faces are barely tested. No measured case had a halogen, a precursor or a large ligand, or was on Mo or a compound.", "In all 26 whole reactions that were checked against tabulated enthalpies (of metal halides, carbonyls and RuO₄), all four methods put the way from the gaseous precursor to the film too far uphill, by a mean 1.6 to 1.9 eV a molecule (47% to 57% of the mean size). Their spread doesn't show this error, and how it's shared among the steps is unknown.", "That check is of clean faces. Among spectators only two values were checked, water's binding among O on Ru and CO's barrier to burning among O on Rh (with 0.44 of a layer, against the measured 0.5), and the mean absolute error was 0.18 eV (20% of the mean size) in rev-vdW-DF2, 0.33 (37%) in r²SCAN+rVV10, 0.18 (21%) in optB88-vdW and 0.27 (30%) in RPBE. These are too few for a pass.", "A lower arrangement may exist. A fragment that is no step's reactant has seldom had such a start.", "Of 161 random states and tops on covered faces, a search twice as long from another seed found one lower by over 0.1 eV for 29 (18%), by 1.12 eV at most, and only a higher one for 25. It found one for 1 of the 2 that had none.", "In 14 random cases with no spin in the narrower cells, VASP's r²SCAN+rVV10 gave the saddles' heights over their two ends within 0.008 eV of this program's on average (1.0% of their mean size), and 0.04 eV at worst."], "search": "The learned potential PET-MAD relaxed 56 starts, and then 48 changes to the lowest. The starts brought the free molecule down onto the layer or into a hole in it, or took its poses from the clean face, so a lower form may lie behind a barrier. One more had DFT's state on the clean face, held while the spectators settled. Another learned potential relaxed the lowest again. DFT relaxed 6 of the proposed structures.", "reaction": "Ni(iPr-amd)2(g) → Ni(iPr-amd)2*", "its_energy_eV": {"covered": {"rev-vdW-DF2": -2.5, "r²SCAN+rVV10": -2.65, "optB88-vdW": -2.84, "RPBE": 1.7, "range": "4.54 eV, 187% of their mean size (0.34 eV without RPBE)", "signs": "differ, but only by RPBE's"}, "clean": {"rev-vdW-DF2": -3.56, "r²SCAN+rVV10": -3.88, "optB88-vdW": -3.8, "RPBE": -0.1}}, "rise_from_the_clean_face_eV": {"rev-vdW-DF2": 1.06, "r²SCAN+rVV10": 1.23, "optB88-vdW": 0.96, "RPBE": 1.81, "range": "0.85 eV, 67% of their mean size (0.27 eV without RPBE)", "signs": "agree"}, "entrance": "PET-MAD pressed the molecule through the layer onto the slab and lifted it off in several ways, and DFT relaxed only the highest point of the lowest one or two, with the height of its centre held and springs that keep its bonds from stretching far, which can raise it. A point whose layer then moved by over 0.8 Å is passed over, so the easiest way in may be lower. It lay 5.9 Å from the slab, and at -0.27 eV against the free molecule in rev-vdW-DF2. So no clear barrier over the gas was seen, but the potential may hide one further in. The layer moved by up to 0.5 Å in that relaxation, so a point further in may lie higher.", "in_rev-vdW-DF2": {"bonded": "Ni to 1 Ni and 2 Si; C to 1 Si; N to 1 Si (×2)", "bonded_on_the_clean_face": "Ni to 2 Ni and 3 Si; N to 1 Si (×2)", "bonds_to_the_slab_Å": {"Ni1–Si(s)": [2.3, 2.66], "Ni1–Ni(s)": [2.42], "C6–Si(s)": [2.1], "N18–Si(s)": [1.81], "N34–Si(s)": [1.82]}, "own_bonds_Å": {"C2–C6": 1.53, "Ni1–N7": 1.86, "C6–N7": 1.43, "N7–C8": 1.49, "C8–C10": 1.53, "C8–C14": 1.55, "C6–N18": 1.48, "N18–C19": 1.48, "C19–C21": 1.52, "C19–C25": 1.53, "C29–C33": 1.51, "C33–N34": 1.37, "N34–C35": 1.49, "C35–C37": 1.53, "C35–C41": 1.53, "Ni1–N45": 2.02, "C33–N45": 1.32, "N45–C46": 1.5, "C46–C48": 1.53, "C46–C52": 1.54}, "bader_charge_e": -1.92, "bader_charges_e": {"Ni1": 0.32, "C2": 0.02, "C6": 0.23, "N7": -0.93, "C8": 0.31, "C10": 0.0, "C14": 0.02, "N18": -1.34, "C19": 0.35, "C21": -0.01, "C25": 0.02, "C29": 0.01, "C33": 1.0, "N34": -1.4, "C35": 0.32, "C37": 0.01, "C41": 0.02, "N45": -1.09, "C46": 0.31, "C48": 0.02, "C52": -0.0}, "work_function_eV": {"the_layer_alone": 4.18, "with_it": 3.02}, "to_the_nearest_spectators_Å": ["H20–H(l) 1.75"], "structure_Å": "Ni1 0.00 0.00 1.51; C2 2.64 -3.12 2.68; H3 2.88 -2.82 3.71; H4 2.01 -4.01 2.71; H5 3.57 -3.38 2.16; C6 1.98 -1.97 1.90; N7 0.67 -1.55 2.29; C8 -0.15 -2.65 2.86; H9 0.06 -3.57 2.26; C10 -1.67 -2.44 2.81; H11 -2.00 -1.79 3.64; H12 -2.17 -3.41 2.93; H13 -2.03 -2.01 1.87; C14 0.15 -2.95 4.35; H15 -0.07 -2.06 4.96; H16 -0.52 -3.76 4.68; H17 1.18 -3.26 4.56; N18 2.95 -0.86 1.75; C19 3.52 -0.33 3.01; H20 4.09 -1.13 3.53; C21 4.52 0.78 2.73; H22 4.94 1.17 3.67; H23 5.36 0.44 2.10; H24 4.03 1.62 2.20; C25 2.46 0.15 4.00; H26 1.83 -0.67 4.36; H27 1.80 0.89 3.52; H28 2.95 0.62 4.87; C29 -1.06 3.63 3.78; H30 -0.27 3.91 4.49; H31 -1.84 3.12 4.33; H32 -1.47 4.57 3.37; C33 -0.49 2.81 2.64; N34 0.46 3.43 1.87; C35 1.41 4.39 2.47; H36 2.13 4.57 1.65; C37 0.84 5.77 2.81; H38 0.03 6.03 2.11; H39 1.64 6.52 2.67; H40 0.47 5.86 3.84; C41 2.26 3.81 3.60; H42 1.68 3.52 4.49; H43 2.80 2.92 3.25; H44 3.00 4.56 3.91; N45 -0.91 1.59 2.35; C46 -2.09 1.01 3.06; H47 -2.31 0.12 2.46; C48 -1.71 0.54 4.47; H49 -0.79 -0.05 4.44; H50 -2.52 -0.08 4.88; H51 -1.56 1.38 5.16; C52 -3.39 1.84 3.05; H53 -3.36 2.63 2.28; H54 -4.24 1.19 2.80; H55 -3.61 2.31 4.02; Si(s) 1.52 0.91 -0.47; Si(s) -1.13 -0.94 -0.26; Ni(s) -0.84 1.40 -0.28; Si(s) 1.84 -2.78 -0.03; Si(s) 3.87 -1.06 0.21; Si(s) 0.55 3.18 0.07; H(l) 5.02 -2.48 4.15"}, "notes": ["Ni(iPr-amd)2* is bound differently on the clean face (Ni to 2 Ni and 3 Si; N to 1 Si (×2)), so the two faces' values are of unlike states."], "doubts": ["Some of these results are doubtful; see the notes after them."], "notes_on_the_results": {"doubts": ["Ni(iPr-amd)2*, with the layer, moves an atom of the slab by about 1.32 Å, so it doesn't simply lie on the face as that was cut."]}, "run_times": ["a search for a fragment's layers with the learned potential PET-MAD (228 atoms): 4,192 s on 16 vCPUs (AMD EPYC).", "anneals by molecular dynamics, and relaxations with a learned potential, and not DFT (147 atoms): 59 s on one shared H100.", "relaxations with a learned potential, and not DFT, 2 runs (147 to 202 atoms): 2 to 4 s each on one shared H100.", "rev-vdW-DF2 relaxation of a slab in our DFT code, 12 runs (147 to 202 atoms): 259 to 1,269 s each on 16 vCPUs (AMD EPYC, Intel Xeon).", "rev-vdW-DF2 single point on a slab in our DFT code, with a search for lower electronic states, 4 runs (147 atoms): 84 to 835 s each on 16 vCPUs (AMD EPYC, Intel Xeon).", "a search for a fragment's poses with the learned potential PET-MAD (175 atoms): 8,866 s on 16 vCPUs (Intel Xeon).", "a search for a fragment's poses among spectators with the learned potential PET-MAD (202 atoms): 4,486 s on 16 vCPUs (Intel Xeon).", "a search for spectators' places around a held fragment with the learned potential PET-MAD (202 atoms): 365 s on 16 vCPUs (AMD EPYC).", "r²SCAN+rVV10 single point on a slab in our DFT code, with a search for lower electronic states, 2 runs (147 atoms): 443 to 1,000 s each on 16 vCPUs (AMD EPYC, Intel Xeon).", "optB88-vdW single point on a slab in our DFT code, with a search for lower electronic states, 2 runs (147 atoms): 122 to 135 s each on 16 vCPUs (AMD EPYC).", "RPBE single point on a slab in our DFT code, with a search for lower electronic states, 2 runs (147 atoms): 130 to 159 s each on 16 vCPUs (AMD EPYC).", "rev-vdW-DF2 single point on a slab in our DFT code, with a search for lower electronic states, 3 runs (147 to 202 atoms): 439 to 664 s each on 32 vCPUs (AMD EPYC, Intel Xeon).", "rev-vdW-DF2 force constants of an adsorbate by finite differences in our DFT code, 10 runs (202 atoms): 1,056 to 4,496 s each on 16 vCPUs (AMD EPYC, Intel Xeon).", "r²SCAN+rVV10 single point on a slab in our DFT code, with a search for lower electronic states, 2 runs (202 atoms): 289 to 617 s each on 32 vCPUs (AMD EPYC).", "optB88-vdW single point on a slab in our DFT code, with a search for lower electronic states, 2 runs (202 atoms): 112 to 147 s each on 32 vCPUs (AMD EPYC, Intel Xeon).", "RPBE single point on a slab in our DFT code, with a search for lower electronic states, 2 runs (202 atoms): 79 to 82 s each on 32 vCPUs (AMD EPYC).", "rev-vdW-DF2 relaxation with a molecule's height held in our DFT code, with the learned potential PET-MAD choosing the steps (202 atoms): 708 s on 16 vCPUs (Intel Xeon).", "a run of our DFT code that needed more memory (147 atoms): 435 s on 16 vCPUs (AMD EPYC)."]}